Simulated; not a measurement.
{"formula": "AuSc4N3", "space_group": "P6_3/mmc", "property": "relaxed structure and formation energy", "method": {"name": "r²SCAN", "program": "dft", "known_error": "On compounds other than oxides and halides in our tests, it missed measured formation enthalpies by 0.06 eV per atom and volumes by 1.6% on average. Its competing phases and elements may have used any of our builds. Put on one zero, their energies agreed within 0.13 meV per atom in nine of ten, but about one magnetic run in fifty ended in another state."}, "notes": ["A learned potential took the relaxation's first steps, and DFT finished it. No distortion of lower symmetry was looked for, except any that an order of spins or orbitals brings, so the crystal may be unstable against one.", "The values with spin–orbit coupling rest on a further run, with no atom moved and the spins started along c. All the others leave it out.", "The hull is built from a list of measured and predicted phases of these elements, in the same method. Most of those were relaxed by a learned potential and then loosely by DFT, which in a few left the potential's cell as it was.", "In our tests the cohesive energies of 22 transition metals missed by 0.4 eV per atom on average, and a compound carries its elements' errors in proportion.", "The states at the Fermi level are averaged over about 0.1 eV.", "A label such as Sc1 counts that element's sites, in the structure's order.", "The formation energy is relative to fcc Au, hcp Sc (ferromagnetic in r²SCAN, unlike the real metal; the moments lower that metal by about 40 meV per Sc atom) and N₂ molecules.", "Our list of phases has no other structure of this formula, so none was compared."], "caution": "Some of these results are doubtful; see the notes after them.", "values": {"formation_energy_eV_per_atom": -1.767, "energy_above_hull_meV_per_atom": 83, "cohesive_energy_eV_per_atom": 6.0, "band_gap_eV": 0.0, "states_at_fermi_level_per_eV_per_atom": 0.34, "unenhanced_sommerfeld_coefficient_mJ_per_K2_per_mol_of_atoms": 0.8, "density_g_per_cm3": 6.42, "volume_Å3_per_atom": 13.54, "magnetic_order": "ferromagnetic", "kind_of_order_is_decided_in_this_method": false, "net_moment_μB_per_formula_unit": 0.76, "formation_energy_with_spin_orbit_eV_per_atom": -1.771, "band_gap_with_spin_orbit_eV": 0.0, "states_at_fermi_level_with_spin_orbit_per_eV_per_atom": 0.36, "dimensions_of_bonding": 3, "is_polar": false, "nearest_neighbours_Å": {"Sc–N": 2.19, "Au–Sc": 2.94}, "neighbours": {"Au": "6 Sc at 2.94 Å and 6 Au at 3.21 Å [anticuboctahedron]", "Sc1": "3 N at 2.19 Å, 3 Au at 2.94 Å and 9 Sc (3 at 3.15 and 6 at 3.21 Å)", "Sc2": "6 N (3 at 2.24 and 3 at 2.31 Å) and 12 Sc (3 at 3.13, 3 at 3.15 and 6 at 3.21 Å) [ScN₆ octahedron]", "N1": "6 Sc at 2.24 Å", "N2": "6 Sc (3 at 2.19 and 3 at 2.31 Å)"}, "lowest_mixture_of_other_formulas": [{"formula": "ScN", "space_group": "Fm-3m", "share_of_atoms": 0.75, "formation_energy_eV_per_atom": -2.18, "structure_is_from": "the Materials Project"}, {"formula": "ScAu", "space_group": "Cmcm", "share_of_atoms": 0.25, "formation_energy_eV_per_atom": -0.86, "structure_is_by_analogy": true}], "energy_above_that_mixture_meV_per_atom": 83}, "structure": {"cell": {"a": 3.206, "c": 24.328}, "sites": [["Au", "2c", "1/3", "2/3", 0.25], ["Sc", "4e", 0, 0, 0.1564], ["Sc", "4f", "1/3", "2/3", 0.0518], ["N", "2a", 0, 0, 0], ["N", "4f", "1/3", "2/3", 0.6085]], "relaxed_in": "r²SCAN", "before_relaxation": {"source": "a calculated one from the Open Quantum Materials Database", "space_group": "P6_3/mmc", "cell": {"a": 3.202, "c": 24.439}, "sites": [["Au", "2c", "1/3", "2/3", 0.25], ["Sc", "4e", 0, 0, 0.156], ["Sc", "4f", "1/3", "2/3", 0.0518], ["N", "2a", 0, 0, 0], ["N", "4f", "1/3", "2/3", 0.6082]]}}, "notes_on_the_results": {"notes": ["Through its 3 N, Sc1 shares edges with 3 Sc, and corners with 9 Sc (Sc–N–Sc 94 to 175°). Through its 6 N, Sc2 shares edges with 12 Sc, and corners with 6 Sc (Sc–N–Sc 175 to 180°). That count leaves out Au.", "The ScAu in the mixture lies 5 meV per atom below a measured form, which is in space group Pm-3m (COD 1510291).", "The magnetic order is undecided, since a rougher run with opposed spins, which are slight within the atomic spheres, ended near or below parallel spins and wasn't followed up. DFT often gives a metal weak moments that the real one lacks, so this one's may not be real."]}, "run_times": {"relaxation_and_ground_state": ["The learned potential PET-MAD, first guess at the structure, which DFT may not use (16 atoms): 10 s on 4 vCPUs (Intel Xeon).", "r²SCAN single point, 8 runs (16 atoms): from 10 s (242 k-points, light settings) to 60 s (242 k-points, spin-polarised, light settings) on 4 vCPUs (AMD EPYC), summing to 3.5 min.", "r²SCAN single point, 4 runs (spin-polarised): from 13 s (16 atoms, 242 k-points, light settings) to 55 s (32 atoms, 144 k-points, light settings) on 16 vCPUs (AMD EPYC), summing to 2.4 min.", "r²SCAN relaxation, 3 runs (16 atoms): from 10 s (288 k-points, 4 steps) to 26 s (288 k-points, spin-polarised, 8 steps) on 16 vCPUs (AMD EPYC), summing to 61 s.", "r²SCAN single point with band energies (16 atoms, 450 k-points, bands at 106 k-points, spin-polarised): 30 s on 16 vCPUs (AMD EPYC).", "r²SCAN single point with density of states (16 atoms, 162 k-points, 1,296-point k-mesh for the density of states, spin-polarised): 21 s on 16 vCPUs (AMD EPYC).", "r²SCAN+SOC single point with density of states (16 atoms, 162 k-points, 1,296-point k-mesh for the density of states): 58 s on 16 vCPUs (AMD EPYC).", "Together these used 98 vCPU-minutes."]}}